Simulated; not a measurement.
{"formula": "Ta5Mn", "space_group": "C2/m", "property": "optical response and colour of a metal", "method": {"name": "r²SCAN", "program": "dft", "known_error": "In our tests on 21 metals, its reflectance near 633 nm missed the measured one by 4 percentage points in the median, but by 19 to 28 in copper, TiN and AuAl₂, and in an earlier test by 38 in VN."}, "notes": ["The spectrum is that of independent particles, without local fields or spin–orbit coupling. The free electrons' damping isn't calculated, but taken as 0.1 eV. The transitions between bands are smeared by 0.1 eV, and their lifetimes, which would smooth peaks and dips, are left out.", "A reflectance is a flat surface's at normal incidence, and the colour is that of its mirror reflection in daylight. They and ε are means over polarisations. The film is free-standing and has that mean ε, and the sunlight is AM1.5G. The sphere is far smaller than the wavelength, and a value for a range is a mean over photon energy.", "The lowest plasmon is taken as the first energy at which ε₁ rises through zero with an ε₂ under 2, or under 5 if that zero is sharp. The strongest peak of energy loss can lie far higher. Over 8 eV ε₁ often grazes zero, so the plasmon can be many eV wide, and another zero could have counted. Its energy hasn't been tested against measurement."], "caution": "The crystal's structure or ground state is in some doubt; see the notes after the results.", "structure": {"cell": {"a": 10.3, "b": 3.18, "c": 6.495, "beta": 108.78}, "sites": [["Ta", "2a", 0, 0, 0], ["Ta", "4i", 0.3382, 0, 0.1818], ["Ta", "4i", 0.3434, 0, 0.6588], ["Mn", "2c", 0, 0, 0.5]], "relaxed_in": "r²SCAN", "starting_structure": "a calculated one from the Alexandria database"}, "values": {"unscreened_plasma_energy_of_free_electrons_eV": 5.87, "least_unscreened_plasma_energy_over_polarisations_eV": 4.54, "polarisation_of_plasmon_and_onset": "in the direction in which the crystal conducts best", "lowest_plasmon_eV": 22.19, "interband_onset_eV": null, "reflectance_percent": {"450 nm": 55, "550 nm": 56, "633 nm": 57, "650 nm": 57}, "permittivity_at_633_nm": {"ε1": 0.24, "ε2": 25}, "interband_ε2": {"0.5 eV": 70, "0.75 eV": 34, "1 eV": 28, "1.25 eV": 29, "1.5 eV": 27, "2 eV": 24, "3 eV": 19, "5 eV": 13}, "colour_CIELAB": {"L*": 80, "a*": 0, "b*": 1, "C*": 1}, "sunlight_absorbed_by_an_opaque_piece_percent": 37, "daylight_through_a_10_nm_film_percent": 18, "width_of_hyperbolic_range_eV": 0.0, "absorption_of_a_small_sphere_in_water_um2_per_um3": {"400 to 700 nm": 12, "700 to 1350 nm": 4.8}, "mean_interband_ε2_from_800_to_2500_nm": 34}, "ground_state": {"method": "r²SCAN", "program": "dft", "energy_above_hull_meV_per_atom": 69, "magnetic_order": "none"}, "notes_on_the_results": {"notes": ["The free electrons' plasma energy is 5.87 eV (6.7 along b, 6.2 at 6° from c and 4.5 nearly perpendicular to the bc plane). The plasmon is given for light polarised in the direction in which the crystal conducts best. That polarisation's ε₁ first rises through zero at 4.20 eV, but with an ε₂ of 11 that is too damped to count as a plasmon. The lowest zero that is sharp, or has little loss, is the plasmon at 22.19 eV.", "Up to 8 eV, the mean ε₂ of the transitions between bands has a local peak of 14 at 5.7 eV. For light polarised in the direction in which the crystal conducts best, the ε₂ of the transitions between bands is already over 1 at 0.3 eV, the lowest energy that is looked at, so no onset is given. A clear window, in which it stays under 1 just above the plasmon, is looked for only where the plasmon lies under 5 eV.", "At 633 nm, by axis, ε is −2.0 + 24i along b, −0.79 + 25i nearly perpendicular to the bc plane and 3.5 + 24i at 4° from c. Depending on the polarisation, the reflectance runs from 55 to 58%, a contrast of 4 points by the unrounded values.", "The absorption of a small sphere of it in water has no strong, clear peak between 0.5 and 5 eV, but rises to 38 μm² per μm³ by 5 eV. The sphere's plasmon needs ε₁ near −3.5 and a small ε₂.", "From 1.66 eV to 2.53 eV, ε₁ is negative for one polarisation and positive for another, and that is the widest of several such stretches. But to count as hyperbolic it has to be larger in size than ε₂ in both, and no such range is 0.05 eV wide. Within that stretch it comes nearest at 1.82 eV, where ε is −2.5 + 26i nearly perpendicular to the bc plane and 2.3 + 24i at 5° from c.", "The remaining notes are on the crystal's structure and ground state.", "Another structure of this formula, one from Alexandria in space group P4/mmm, lies 16 meV per atom below the crystal."]}, "run_times": {"this_property": ["r²SCAN single point with independent-particle optics (6 atoms, 720 k-points, 103 bands, k·p interpolation between the k-points): 2.4 min on 4 vCPUs (Intel Xeon)."]}}